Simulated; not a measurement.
{"formula": "Y2TiSnO7", "space_group": "Imma", "property": "electronic permittivity and Born charges", "method": {"name": "HSE06 perturbation theory, with the ions held, on the structure from r²SCAN", "program": "dft", "known_error": "In our tests of HSE06 on 19 crystals without moments, the electronic permittivity was typically 2% from the measured one, and at worst 35% too low."}, "notes": ["The indices and the reflectance, at normal incidence, hold well below the gap and above the vibrations, and the polarisability is by Clausius and Mossotti's relation. A single permittivity is a mean over directions, and the single index and the reflectance follow from the mean electronic permittivity. The principal indices are listed lowest first, and the birefringence is their spread.", "Tensors have x along a and y in the plane of a and b, and a Born tensor is that of the atom at its site's listed position, with a row for each direction of the field. An element's sites are numbered in the structure's order.", "The values leave out spin–orbit coupling.", "The remaining notes are on the crystal's structure and ground state.", "In a wide-gap oxide of Ti, V, Nb, Ta, Mo or W, the gap in r²SCAN is typically 0 to 15% below the measured edge of absorption, by our tests."], "caution": "Some of these results are doubtful; see the notes after them.", "values": {"electronic_permittivity": 4.29, "refractive_index": 2.07, "principal_refractive_indices": [2.056, 2.058, 2.096], "birefringence": 0.04, "reflectance_below_the_gap": 0.121, "electronic_polarisability_Å3_per_formula_unit": 16.8, "electronic_permittivity_tensor": [[4.23, 0, 0], [0, 4.39, 0], [0, 0, 4.24]], "born_charges_e": [{"site": "Y1", "mean": 3.87, "tensor": [[4.03, 0, 0], [0, 3.93, 0.12], [0, 0.08, 3.65]]}, {"site": "Y2", "mean": 3.89, "tensor": [[3.86, 0, -0.02], [0, 3.7, 0], [0.02, 0, 4.12]]}, {"site": "Ti", "mean": 5.87, "tensor": [[5.91, 0, 0], [0, 6.3, -0.95], [0, -0.43, 5.4]]}, {"site": "Sn", "mean": 4.43, "tensor": [[4.09, 0, 0.16], [0, 4.55, 0], [-0.11, 0, 4.66]]}, {"site": "O1", "mean": -2.6, "tensor": [[-2.69, 0, 0], [0, -2.51, 0], [0, 0, -2.61]]}, {"site": "O2", "mean": -2.9, "tensor": [[-1.66, 0, 0], [0, -4.92, 0], [0, 0, -2.12]]}, {"site": "O3", "mean": -2.34, "tensor": [[-2.68, 0, 0], [0, -2.06, 0], [0, 0, -2.29]]}, {"site": "O4", "mean": -2.56, "tensor": [[-2.71, -0.17, -0.82], [-0.23, -2.25, -0.31], [-0.81, -0.31, -2.7]]}]}, "structure": {"cell": {"a": 7.226, "b": 7.263, "c": 10.255}, "sites": [["Y", "4a", 0, 0, 0], ["Y", "4c", 0.25, 0.25, 0.25], ["Ti", "4b", 0, 0, 0.5], ["Sn", "4d", 0.25, 0.25, 0.75], ["O", "4e", 0, 0.25, 0.1265], ["O", "4e", 0, 0.25, 0.4303], ["O", "4e", 0, 0.25, 0.8435], ["O", "16j", 0.2039, 0.0354, 0.6246]], "relaxed_in": "r²SCAN", "starting_structure": "a calculated one from the Materials Project"}, "ground_state": {"method": "r²SCAN", "program": "dft", "energy_above_hull_meV_per_atom": 10, "magnetic_order": "none"}, "notes_on_the_results": {"notes": ["The structure's stability wasn't tested in HSE06. In r²SCAN a vibration at Γ is imaginary, at 87i cm⁻¹."]}, "run_times": {"this_property": ["HSE06 single point (22 atoms, 2×2×2 k-mesh): 15 s on 16 vCPUs (Intel Xeon).", "HSE06 DFPT permittivity and Born charges with their ground state (22 atoms, 2×2×2 k-mesh, further k-points of its own for the field's response): 40 s on 16 vCPUs (Intel Xeon).", "Together these used 15 vCPU-minutes."]}}